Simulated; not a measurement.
{"formula": "BaSi2O5", "space_group": "C2/c", "property": "point defect", "of": {"defect": "O vacancy", "site": ["O", "4e", 0, 0.77, 0.25]}, "method": {"name": "DD-RSH-CAM supercell at one k-point, with the atoms held where r²SCAN left them after a search in PBEsol, and corrected for its size", "program": "VASP 6.6.1, with our DFT code for the band gap and the permittivities, and pydefect 0.10.1 for the correction", "known_error": "Seven anion vacancies' levels were 0.2 eV from measured ones on average."}, "notes": ["VASP then ran DD-RSH-CAM on four of the defect's structures and on the perfect cell, with the atoms held. Those are the states that were stable in r²SCAN or might become so, and the hybrid hasn't tested any other charge. The valence-band top is the perfect cell's highest level, moved by r²SCAN's step from its k-point to the true top, and the gap of 9.1 eV is DD-RSH-CAM's by our DFT code. DD-RSH-CAM's share of exact exchange falls from 100% at short range to 38% at long range, which is the inverse of the crystal's electronic permittivity, and is half way between at 0.4 Å.", "Only the nearest neighbours are listed, so longer bonds may be left out.", "In our tests on nine oxides of Zn, Cd or main-group metals, DD-RSH-CAM's gap was always wider than the measured one, by 0.7 eV on average. So this gap may be too wide, and levels may lie nearer one edge or both than is given.", "The remaining notes are on the crystal's structure and ground state.", "The gap in r²SCAN is typically 20 to 30% too narrow, by our tests."], "caution": "Some of these results are doubtful; see the notes after them.", "structure": {"cell": {"a": 23.231, "b": 4.657, "c": 13.655, "beta": 97.53}, "sites": [["Ba", "4a", 0, 0, 0], ["Ba", "8f", 0.1638, 0.4523, 0.4362], ["Si", "8f", 0.0664, 0.1069, 0.7711], ["Si", "8f", 0.1022, 0.4116, 0.1504], ["Si", "8f", 0.237, 0.3758, 0.1795], ["O", "4e", 0, 0.77, 0.25], ["O", "8f", 0.0705, 0.4665, 0.5498], ["O", "8f", 0.0693, 0.1217, 0.1807], ["O", "8f", 0.0864, 0.0064, 0.3789], ["O", "8f", 0.1077, 0.3792, 0.7476], ["O", "8f", 0.1687, 0.322, 0.1355], ["O", "8f", 0.2297, 0.0072, 0.9061], ["O", "8f", 0.2369, 0.4354, 0.7806]], "relaxed_in": "r²SCAN", "starting_structure": "a measured one from the Crystallography Open Database"}, "values": {"host_band_gap_eV": 9.13, "stable_charges": [2, 0], "further_charges_may_be_stable": true, "transition_levels": [{"charges": "+2/0", "above_valence_band_eV": 5.7, "below_conduction_band_eV": 3.42}]}, "ground_state": {"method": "r²SCAN", "program": "our DFT code", "energy_above_hull_meV_per_atom": 0, "magnetic_order": "none"}, "notes_on_the_results": {"notes": ["Charges from +2 to 0 were calculated, in a supercell of 96 atoms whose images lie 9.3 Å apart. There, at one mean-value k-point, away from Γ, VASP relaxed ten defect structures with PBEsol, and then, with r²SCAN, the best at each charge that the defect held. A relaxation stops, often at its first step in the second functional, once it is predicted to gain under 4 meV more in the first or 8 meV in the second, and that gain is counted. One that runs out of steps may have up to 50 meV left. The size correction (after Kumagai and Oba) uses a static permittivity of 6.7 to 9.2 by axis. Of three sites it is on the one that is lowest at a charge of +2, by 0.73 and 3.87 eV in PBEsol. Its other charges were started only there, and on another site its levels may differ. Of the eight sites that O has, only three were calculated.", "As the Fermi level rises through the gap, the defect's charge goes from +2 to 0. (+2/0) lies 5.70 eV above the valence-band top and 3.42 eV below the conduction-band bottom. It takes more than one electron at once (negative U), and there the charge +1 lies 1.65 eV higher. No negative state was found to be stable in the gap.", "Counting from the valence-band top, the study from r²SCAN's energies, in HSE06's gap of 6.6 eV, has (+2/0) at 3.69 eV. That puts (+2/0) 2.88 eV below HSE06's conduction-band bottom.", "At a charge of +2, one Si atom nearby moves 1.4 Å away from the site, and then has 4 O at 1.57 to 1.72 Å, while one other Si atom moves 1.2 Å away from the site. At a charge of 0, its 2 nearest Si (at first 1.64 Å away) move about 0.25 Å inwards.", "At a charge of +2, DD-RSH-CAM leaves a force of 1.1 eV/Å, net of any in the perfect cell, on an atom, so that state might gain up to some tenths of an eV by relaxing.", "No run was made at a negative charge, since the search stops where PBEsol shows no level of the defect's own for more electrons, so such a state isn't ruled out.", "Another form of this crystal is 5 meV per atom lower, so this one may be unstable to a distortion that this supercell can't hold."]}, "run_times": {"this_property": ["Our DFT code, r²SCAN DFPT permittivity and Born charges with their ground state (48 atoms, 15 k-points, further k-points of its own for the field's response): 22 s on 16 vCPUs (AMD EPYC 9R05).", "Our DFT code, RPA@r²SCAN dielectric matrix at one q-point with its ground state (48 atoms, 3 k-points, 3,055 empty bands, 100 eV screening cutoff): 7.0 min on 16 vCPUs (AMD EPYC).", "Our DFT code, DD-RSH-CAM single point (48 atoms, 10 k-points): 3.5 min on 32 vCPUs (AMD EPYC).", "Our DFT code, r²SCAN single point (48 atoms, 15 k-points): 13 s on 16 vCPUs (AMD EPYC).", "Our DFT code, HSE06 single point (48 atoms, 10 k-points): 2.6 min on 32 vCPUs (AMD EPYC).", "Our DFT code, r²SCAN single point with band energies (48 atoms, 48 k-points, bands at 4 k-points): 21 s on 16 vCPUs (AMD EPYC).", "Our DFT code, r²SCAN DFPT Γ-point phonons, permittivity and Born charges with their ground state (48 atoms, 15 k-points, further k-points of its own for the field's response): 2.3 min on 16 vCPUs (AMD EPYC).", "pydefect, finite-size charge corrections, 16 runs: 2 to 5 s each on 4 vCPUs, summing to 43 s.", "Its runs, timed or not, include those on the perfect crystal, and the semilocal search for the defect's structures."]}}